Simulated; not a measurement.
{"formula": "BaCaHg2F8", "space_group": "I-4m2", "property": "orbital make-up of the electronic states", "method": {"name": "r²SCAN, with Löwdin's projections of the states", "program": "our DFT code", "known_error": "In our tests on 61 crystals, our DFT code and VASP agreed within 0.05 eV on a centre and 1 point on a share nine times in ten, but another choice of orbitals often changes a share by 10 to 60% of itself, and typically moves a centre by 0.1 eV, or by 0.3 for an early metal's d and 0.7 for a metal's p."}, "notes": ["Our DFT code projects the states on free atoms' orbitals, made orthogonal by Löwdin's method, and our own script averages over energy, so counts and shares are approximate.", "A shell's centre is the mean energy of the middle 80% of its filled states, over all its element's atoms, and its marks are the means around their 10% and 90% points. Its count includes its share of the bonds, so a formally empty shell has one too.", "What a shell has below the lowest energy that is counted, as in the 2s bands of N, O and F, is left out, so its count can be short.", "Energies are from the valence-band top, and states are counted down to −12 eV, or −17 for Ba 5p and Hg 5d. A shell may have gaps between its marks, so its centre is a mean and needn't be a level. Weight in a distant band can pull a mark far out, and the centre too.", "The shares of the highest filled and the lowest empty state are means over any states that are degenerate with them. Those within 0.3 eV can differ, since a flatter band nearby can outweigh that state.", "The empty d shells of Ba and Ca are projected on for the shares, and not for the counts.", "The d shells of Ba and Ca are wide enough to take in part of the neighbours' states, so their weight in the filled states can be too high.", "These states are calculated without spin–orbit coupling, which would split Ba 5p and Hg 5d.", "The remaining notes are on the crystal's structure and ground state.", "The gap of a halide in r²SCAN is typically 25 to 35% too narrow, by our tests.", "With spin–orbit coupling a gap in r²SCAN is usually too narrow, so it needn't be nearer the real one than the gap without."], "caution": "Some of these results are doubtful; see the notes after them.", "values": {"filled_shells": {"Ba 5p": {"electrons_per_atom": 5.9, "centre_eV": -8.51, "lower_mark_eV": -8.6, "upper_mark_eV": -6.1}, "Hg 5d": {"electrons_per_atom": 9.9, "centre_eV": -3.36, "lower_mark_eV": -4.3, "upper_mark_eV": -0.7}, "F 2p": {"electrons_per_atom": 5.8, "centre_eV": -1.68, "lower_mark_eV": -3.8, "upper_mark_eV": -0.4}}, "shares_within_0.3_eV_of_the_valence_band_top_percent": {"F 2p": 74, "Hg 5d": 24, "the rest": 1}, "shares_within_0.3_eV_of_the_conduction_band_bottom_percent": {"F 2p": 14, "the rest": 85}, "shares_of_the_highest_filled_state_percent": {"F 2p": 75, "Hg 5d": 25}, "shares_of_the_lowest_empty_state_percent": {"F 2p": 11, "the rest": 88}}, "structure": {"cell": {"a": 5.683, "c": 11.388}, "sites": [["Ba", "2a", 0, 0, 0], ["Ca", "2c", 0, 0.5, 0.25], ["Hg", "2b", 0, 0, 0.5], ["Hg", "2d", 0, 0.5, 0.75], ["F", "16j", 0.2336, 0.2403, 0.3673]], "relaxed_in": "r²SCAN", "starting_structure": "a calculated one from the Alexandria database"}, "ground_state": {"method": "r²SCAN", "program": "our DFT code", "energy_above_hull_meV_per_atom": 41, "magnetic_order": "none"}, "notes_on_the_results": {"notes": ["The highest energy at which Ba 5p holds most of the states is −8.43 eV, and the next band begins 3.90 eV above that.", "The rest of the states lies in shells that aren't named, such as most elements' outer s, or in no orbital, as between the atoms. At the conduction-band bottom it is so large that the named shells are a poor description. Most metals' empty p shells aren't projected on, so their neighbours' counts and shares take in part of that weight."]}, "run_times": {"this_property": ["Our DFT code, r²SCAN single point with density of states, 2 runs (12 atoms, 5×5×5 k-mesh, 11×11×11 k-mesh for the density of states): 12 to 38 s each on 16 vCPUs.", "Of these, the runs added for the analysis of the shells (methods run: r²SCAN) used 10 vCPU-minutes.", "Of these, the runs added for the analysis of the band edges (methods run: r²SCAN) used 3.2 vCPU-minutes.", "A calculation may also rest on runs that weren't added for it."]}}